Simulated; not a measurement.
{"title": "On bare NiO(100), BCl₃ converts the oxide: one Ni atom leaves with Cl ligands, and the rest of the reagent stays", "sort": "conversion", "process": "A model of a step in thermal atomic layer etching. Materials and reagents are varied systematically, so this pair needn't be a known or workable etch.", "surface": "bare NiO(100). The reacting atom is one of the top Ni atoms, chosen for its low coordination. It starts with 5 O as neighbours.", "notation": "Each energy is that of its equation's right side less the left, so it's negative where energy is released. What isn't in square brackets is a gas.", "series": [{"series": "On oxides, BCl₃ converts the oxide: a metal atom leaves with Cl ligands, and the rest of the reagent stays", "what_changes": "the surface", "here": "bare NiO(100)"}, {"series": "On the (100) face of a rock-salt oxide, BCl₃ converts the oxide: a metal atom leaves with Cl ligands, and the rest of the reagent stays", "what_changes": "the compound", "here": "NiO"}, {"series": "On bare NiO(100), a reagent converts the oxide: one Ni atom leaves with Cl ligands, and the rest of the reagent stays", "what_changes": "the reagent", "here": "BCl₃"}, {"series": "On bare NiO(100), MCl₃ converts the oxide: one Ni atom leaves with Cl ligands, and the rest of the reagent stays", "what_changes": "the central atom M", "here": "B"}], "method": {"slab": "The slab was cut from the crystal, at r²SCAN+rVV10's lattice, as a stoichiometric and nonpolar one whose ending the learned potential PET-MAD chose. Both its sides were relaxed in r²SCAN+rVV10 before its lowest atoms were held. Its ions start in high spin, in an antiferromagnetic order. The searches for lower electronic states keep that order, and no Hubbard U is used. For this record DFT relaxed all but the 64 held atoms of the slab's 160 (Ni₈₀O₈₀), in a periodic cell of 11.75 by 12.08 Å at 76° (1.38 nm²) that is 27.5 Å high.", "dft": "Plane-wave PAW DFT in our DFT code, with a cutoff of 570 eV (around which the plane waves fade out), the Γ point alone, Gaussian smearing of 0.02 eV and a dipole correction. Each gas is one molecule in a box, at the same cutoff. Structures were converged on r²SCAN+rVV10's own forces, to 0.03 eV/Å unless a doubt says otherwise, by our optimiser, in which a learned potential only chooses the next point. Each energy is then a single point with a search for lower electronic states, magnetic ones included. The values in HSE06-D3(BJ), rev-vdW-DF2, RPBE and ωB97M-V are such single points on r²SCAN+rVV10's structures, and not those methods' own minima or saddles. RPBE has no dispersion term, so can put a state that dispersion binds, as it does a large adsorbed molecule, far too high.", "search": "Each changed surface was searched with the potential PET-MAD-S 1.6, learned from r²SCAN without spin, with D3(BJ) added, in 432 relaxations from random starts, short hot dynamics, ligands placed anew and hops of anions. That potential was shown Mg in place of Ni. The lowest forms were then annealed and ranked again by a second learned potential, for further starts. Only forms in which every ligand is whole and bonded to some metal atom or the new centre, and no other metal atom has moved by over 1.6 Å, were counted. Those counts include a deeper search, from new starts and with more moves of anions, for the surface with 1 B in place of its Ni atom, and 1 Cl adsorbed. Molecules' shapes and spins were searched with the learned potential OrbMol-v2. DFT relaxed the lowest one or few of each, and its own lowest is given. A lower form may exist."}, "known_errors": ["This sort of step hasn't been checked against measurements on surfaces.", "A search with twice the effort and another seed led DFT to a form of one of the changed surfaces over 0.1 eV lower in 11 of 46 repeated cases (by up to 1.33 eV). Those repeats were made without any deeper search. On halides, slabs with 1.5 to 2.1 times the atoms changed 12 cases' energies by 0.076 eV on average (2.1% of their mean size), and by at most 0.22. VASP, on the same structures and where it found the same total moments, changed 26 cases' energies by 0.035 eV on average (1.3% of their mean size), and by at most 0.18. A finer k-mesh changed 24 cases' energies by 0.007 eV on average (0.2% of their mean size), and by at most 0.08.", "With two or more ligands on the atom, one search alone can miss a far lower form. ", "Molecules and crystals passed our check of the changes between like cases, against measured or tabulated enthalpies, which include the vibrations that these energies lack. r²SCAN+rVV10's mean errors, with their shares of the enthalpies' mean size, were 0.17 eV (5%) for 19 sublimations of halides, 0.10 eV (9%) for 13 gaseous dimers and adducts, 0.31 eV (33%) for 9 gas reactions that each exchange two to four F for Cl (half of it from InF₃ alone) and 0.33 eV (35%) for 4 reactions that form gaseous acetylacetonates. In the first two groups its values mostly lie above the enthalpies. On r²SCAN+rVV10's structures the four shares were 4, 8, 50 and 52% in HSE06-D3(BJ); 11, 10, 39 and 46% in rev-vdW-DF2; 43, 42, 41 and 53% in RPBE; 4, 5, 35 and 24% in ωB97M-V.", "Energies are electronic ones, extrapolated to no smearing, with no zero-point, thermal or entropy terms and no spin–orbit coupling. They hold for this slab and coverage, and the slab's size wasn't varied for this case.", "These are differences between minima. No barrier was calculated, nor any decomposition of the ligands, and each gas is the one written molecule, though some would condense or form larger ones.", "A conversion counts from the free reagent and the bare surface, so it includes the binding of all that stays. The merely adsorbed reagent may lie far lower, so a negative value doesn't show that the oxide is etched."], "values": [{"quantity": "energy of the conversion", "definition": "[the starting surface] + BCl₃ → [the surface with 1 B in place of its Ni atom, and 1 Cl adsorbed] + NiCl₂", "eV": {"r²SCAN+rVV10": 0.4, "HSE06-D3(BJ)": 0.28, "rev-vdW-DF2": -0.28, "RPBE": -0.34, "ωB97M-V": 0.34}, "agreement": "The 4 methods with dispersion disagree on the sign, and span 0.68 eV, or 170% of r²SCAN+rVV10's value. RPBE, without dispersion, has the opposite sign to r²SCAN+rVV10."}], "notes": ["HSE06-D3(BJ)'s values are less sure, since the program warned of the starting surface and the surface with 1 B in place of its Ni atom, and 1 Cl adsorbed (dispersion reference change).", "D3's coefficients for Ni switch near these structures, by a step of about 0.07 eV for each such atom, so HSE06-D3(BJ)'s values, and any that build on them, are less sure."], "states": {"about": "All of these are r²SCAN+rVV10's, unless a key names another method. An atom's number is its place in the cell, and a bonded neighbour is any atom within about 1.3 times the sum of the covalent radii. Atoms' moments are Hirshfeld's. A slab's gap and edges are those of the whole thin slab at its k-points, surface states and underside included, so they aren't the material's own. Where a molecule has no bound empty level, its LUMO is a state of its box. The dipole is the whole cell's, and is positive where its positive end is on top. Numbers differ from state to state. Positions are those of the reacting atom, its ligands and their bonded neighbours, or of the atoms around a vacancy, with the vacuum along +z.", "each": [{"state": "the starting surface", "formula": "Ni₈₀O₈₀", "bonded_neighbours_Å": {"Ni76": "O123 2.05, O131 2.07, O142 2.07, O139 2.08, O138 2.08"}, "bonds_that_tie_it_to_the_surface_Å": {"Ni76": [2.05, 2.07, 2.07, 2.08, 2.08]}, "bader_charges_e": {"Ni76": 1.24}, "moments_muB": {"cell": 0.0, "Ni76": -1.6, "sizes on the other Ni": "1.55 to 1.60"}, "gap_eV": {"r²SCAN+rVV10": 1.92, "HSE06-D3(BJ)": 3.71}, "band_edges_from_the_vacuum_eV": {"r²SCAN+rVV10": {"highest_filled": -4.81, "lowest_empty": -2.89}, "HSE06-D3(BJ)": {"highest_filled": -5.58, "lowest_empty": -1.87}}, "dipole_e_Å": 0.0, "positions_Å": "Ni76 4.41 7.27 14.25; O123 4.41 7.30 12.20; O131 2.94 5.81 14.26; O138 2.94 8.74 14.26; O139 5.88 8.74 14.26; O142 5.88 5.81 14.26"}, {"state": "BCl₃", "formula": "BCl₃", "bonded_neighbours_Å": {"B1": "Cl4 1.74, Cl3 1.74, Cl2 1.74"}, "bader_charges_e": {"B1": 2.12, "Cl4": -0.71}}, {"state": "the surface with 1 B in place of its Ni atom, and 1 Cl adsorbed", "formula": "Ni₇₉BO₈₀Cl", "other_starts_relaxed_by_dft_lie_higher_by_eV": [0.01, 0.02, 0.03], "bonded_neighbours_Å": {"B160": "O137 1.38, O130 1.39, O122 1.43"}, "bonds_that_tie_it_to_the_surface_Å": {"B160": [1.38, 1.39, 1.43]}, "ligands'_bonds_to_metal_atoms_Å": ["Cl: Cl161–Ni78 2.21"], "bader_charges_e": {"B160": 2.4, "Cl161": -0.68}, "moments_muB": {"cell": 2.0, "B160": 0.01, "sizes on the other Ni": "1.55 to 1.63"}, "gap_eV": {"r²SCAN+rVV10": 1.56, "HSE06-D3(BJ)": 3.4}, "band_edges_from_the_vacuum_eV": {"r²SCAN+rVV10": {"highest_filled": -5.61, "lowest_empty": -4.06}, "HSE06-D3(BJ)": {"highest_filled": -6.52, "lowest_empty": -3.13}}, "dipole_e_Å": -0.88, "positions_Å": "Ni78 1.41 10.28 14.45; O122 4.41 7.27 12.52; O130 3.17 6.08 14.22; O137 3.18 8.47 14.19; B160 3.72 7.27 13.77; Cl161 1.61 9.89 16.62"}, {"state": "NiCl₂", "formula": "NiCl₂", "bonded_neighbours_Å": {"Ni1": "Cl3 2.04, Cl2 2.04"}, "bader_charges_e": {"Ni1": 0.99, "Cl2": -0.49, "Cl3": -0.49}, "moments_muB": {"molecule": 2.0, "Ni1": 1.55, "Cl2": 0.22, "Cl3": 0.22}, "homo_lumo_gap_eV": {"r²SCAN+rVV10": 2.19, "HSE06-D3(BJ)": 4.02}, "positions_Å": "Ni1 8.01 8.00 8.50; Cl2 8.16 7.54 6.52; Cl3 7.86 8.46 10.48"}]}, "run_times": ["r²SCAN+rVV10 relaxation in our DFT code, with the learned potential PET-MAD choosing the steps, 5 runs (160 to 161 atoms): 346 to 815 s each on 16 vCPUs (AMD EPYC, Intel Xeon).", "r²SCAN+rVV10 single point in our DFT code, with a search for lower electronic states, 5 runs (160 to 161 atoms): 182 to 448 s each on 16 vCPUs (AMD EPYC, Intel Xeon).", "search for low forms with the learned potential PET-MAD and D3(BJ), 3 runs (161 atoms): 1,898 to 3,890 s each on 16 vCPUs (AMD EPYC).", "search for low forms with the learned potential PET-MAD and D3(BJ), 2 runs (160 to 161 atoms): 1,808 to 2,071 s each on 32 vCPUs (AMD EPYC, Intel Xeon).", "rev-vdW-DF2 single point in our DFT code, with a search for lower electronic states, 2 runs (160 to 161 atoms): 80 to 178 s each on 16 vCPUs (AMD EPYC).", "RPBE single point in our DFT code, with a search for lower electronic states, 2 runs (160 to 161 atoms): 66 to 203 s each on 16 vCPUs (AMD EPYC, Intel Xeon).", "HSE06-D3(BJ) single point in our DFT code, with a search for lower electronic states, 2 runs (160 to 161 atoms): 31 to 34 s each on one H200.", "ωB97M-V single point in our DFT code, with a search for lower electronic states, 2 runs (160 to 161 atoms): 80 to 109 s each on one H200.", "search for a molecule's low forms with the learned potential OrbMol-v2, 2 runs (3 to 4 atoms): 10 to 17 s each on 8 vCPUs (AMD EPYC).", "r²SCAN+rVV10 relaxation of a molecule in our DFT code, with the learned potential OrbMol-v2 choosing the steps, 2 runs (3 to 4 atoms): 14 to 90 s each on 16 vCPUs (AMD EPYC).", "r²SCAN+rVV10 single point of a molecule in our DFT code, with a search for lower electronic states, 2 runs (3 to 4 atoms): 34 to 88 s each on 8 vCPUs (AMD EPYC).", "rev-vdW-DF2 single point of a molecule in our DFT code, with a search for lower electronic states, 2 runs (3 to 4 atoms): 20 to 54 s each on 8 vCPUs (AMD EPYC).", "RPBE single point of a molecule in our DFT code, with a search for lower electronic states, 2 runs (3 to 4 atoms): 15 to 25 s each on 8 vCPUs (AMD EPYC).", "HSE06-D3(BJ) single point of a molecule in our DFT code, with a search for lower electronic states (4 atoms): 23 s on 8 vCPUs (AMD EPYC).", "ωB97M-V single point of a molecule in our DFT code, with a search for lower electronic states (4 atoms): 93 s on 8 vCPUs (AMD EPYC).", "anneals by molecular dynamics, and relaxations with a learned potential, and not DFT (161 atoms): 80 s on one shared H100.", "HSE06-D3(BJ) single point of a molecule in our DFT code, with a search for lower electronic states (3 atoms): 13 s on one H200.", "ωB97M-V single point of a molecule in our DFT code, with a search for lower electronic states (3 atoms): 22 s on one H200."]}